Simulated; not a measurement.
{"reaction": "HfMe4 + HF → HfMe3F + CH4", "what": "Exchange of Me in tetramethylhafnium with HF, in the gas", "ligands": {"Me": "methyl"}, "about": "Each species is calculated as one uncharged molecule in vacuum, in its lowest form found, whatever its form in a real solid, liquid or vapour. Molecules are chosen to fill series, and some have never been made.", "series": ["Exchange of Me in MMe4 with HF, in the gas", "Exchange of X in HfX4 with HF, in the gas", "Exchange of Me in HfMe4 with a co-reactant, in the gas"], "method": {"program": "The DFT code, in Gaussian basis sets, with all electrons and scalar relativity (X2C).", "structures": "Shapes, conformers and spins were searched with the learned potential OrbMol-v2. The lowest few of each spin were then relaxed in PBE0-D3(BJ), which also gave the harmonic vibrations. That used x2c-TZVPPall on C and H, and the energies' basis on other atoms.", "energies": "Single points on those structures, each with a search for lower electronic states, in x2c-TZVPPall (quadruple zeta from K on) with added diffuse functions, and with no counterpoise correction. Open shells are unrestricted, and so is a singlet where that lowers it. Each species has the spin that is lowest in ωB97M-V, which is the main method. ωB97M(2) is a double hybrid.", "CCSD(T)": "On restricted Hartree–Fock orbitals, in x2c-TZVPPall, plus MP2's change on going to x2c-QZVPPall with added diffuse functions. Hf to Hg instead have cc-pwCVTZ-PP and cc-pwCVQZ-PP, with core potentials. The valence is correlated, with any shells just under it, and the rest is frozen. It isn't extrapolated to a complete basis.", "thermal_terms": "An ideal gas at 1 bar, of rigid rotors with PBE0-D3(BJ)'s unscaled harmonic vibrations. The entropy of modes under about 100 cm⁻¹ is damped by Grimme's formula. Only one conformer counts, so entropies and free energies of floppy molecules are rough. All the methods share these terms, and the spin–orbit shift.", "charges_and_bond_orders": "Intrinsic charges and spin populations come from the DFT code's own form of intrinsic atomic orbitals, and bond orders are Wiberg–Mayer indices in similar orbitals.", "spin_orbit_coupling": "Its shift is that of self-consistent two-component PBE0, in a triple-zeta basis with spin–orbit core potentials on heavy atoms. A light degenerate radical has its first-order lowering instead, and a free F, Cl or Br atom has its hydride's shift plus that lowering (an atom's from the DFT code's built-in PBE atom)."}, "check_against_measurements": "On 30 measured exchange enthalpies (nearly all the mean, per ligand, of replacing all of a centre's halides, methyls or hydrides with HF or water), ωB97M-V is off by a mean of 5 kJ/mol (11%), and passes the marks that were set beforehand. Its changes between like molecules are 19% off, and 58 of the 58 clear ones have the right sign. The other methods' mean errors are PBE0-D3(BJ) 15% on 32, r²SCAN-D4 10% on 32, ωB97M(2) 9.7%, CCSD(T) 7.6%. Cases that the two ωB97M functionals were probably fitted to don't count for those.", "check_of_the_search": "Of 139 random reactions that were searched again, with 2.5 times the effort and other random starts, 0 of 263 species and 2 of 32 saddles came out over 4 kJ/mol lower. The largest fall in a barrier was 41 kJ/mol (13%). The reaction enthalpies moved by a mean of 0.1 kJ/mol (0.04%). That leaves out 1 whose repeat hadn't ended.", "products_less_reactants": {"enthalpy_at_298_K_kJ_per_mol": {"ωB97M-V": -237.4, "PBE0-D3(BJ)": -231.0, "r²SCAN-D4": -242.7, "ωB97M(2)": -238.6, "CCSD(T)": -243.3}, "agreement": "The 5 values agree on its sign. They span 12 kJ/mol, or 5% of ωB97M-V's.", "its_parts_kJ_per_mol": {"ωB97M-V electronic energy": -245.4, "spin–orbit shift": 0.6, "PBE0-D3(BJ) zero-point energy": 10.4, "heating to 298 K": -3.0}, "PBE0-D3(BJ)_entropy_at_298_K_J_per_mol_K": -1, "ωB97M-V_Gibbs_energy_at_1_bar_kJ_per_mol": {"298 K": -237, "500 K": -237, "700 K": -236}, "D3(BJ)_dispersion's_part_of_PBE0's_value_kJ_per_mol": 4.3}, "barrier": {"path": "One step, in the reactant's spin, in which one molecule of the co-reactant binds to the centre, and passes a hydrogen to the leaving ligand's donor atom. No other mechanism was searched, and one may be faster. Any complex of the two reactants isn't calculated here. Where a Lewis acid meets a base such as NH3 or H2O, the barrier from their complex can be higher by 100 kJ/mol or more.", "no_result": "In 48 tries the learned potential OrbMol-v2 found no saddle point that joins these reactants and products. That doesn't show that there is none."}, "species": [{"species": "HfMe4", "name": "tetramethylhafnium", "formula": "C4H12Hf", "spin": "singlet", "starts_relaxed": {"by the learned potential": 16, "by DFT, until clearly higher": 1}, "in_PBE0-D3(BJ)": {"bonds_to_the_centre": [{"ligand": "Me", "count": 4, "distances_Å": {"Hf–C": 2.198}, "bond_order": 0.89, "relaxed_force_constant_N_per_m": 195, "ligand's_intrinsic_charge_e": -0.39}], "angles_degrees": {"C–Hf–C": [109, 110]}, "centre's_charge_e": {"intrinsic": 1.57, "Bader": 2.31}, "dipole_moment_D": 0.0, "highest_filled_level_eV": -7.42, "orbital_gap_eV": 7.04, "zero_point_energy_kJ_per_mol": 354.0, "entropy_at_298_K_J_per_mol_K": 434, "strongest_harmonic_infrared_bands_[cm⁻¹,km/mol]": [[447, 31], [539, 257], [1172, 133], [1415, 35], [3087, 83]], "atoms_Å": "Hf 0.000 0.000 0.000; C 0.680 -1.309 -1.630; H 1.168 -0.739 -2.430; H -0.154 -1.857 -2.086; H 1.402 -2.054 -1.276; C 0.588 -0.868 1.932; H 0.785 -1.944 1.854; H 1.500 -0.400 2.325; H -0.194 -0.736 2.690; C -2.189 0.193 -0.076; H -2.677 -0.462 0.656; H -2.586 -0.071 -1.063; H -2.514 1.218 0.141; C 0.917 1.986 -0.217; H 1.293 2.364 0.742; H 0.199 2.724 -0.596; H 1.764 1.971 -0.913"}}, {"species": "HF", "name": "hydrogen fluoride", "formula": "HF", "smiles": "F", "spin": "singlet"}, {"species": "HfMe3F", "name": "fluorotrimethylhafnium", "formula": "C3H9FHf", "spin": "singlet", "starts_relaxed": {"by the learned potential": 16, "by DFT, until clearly higher": 1}, "in_PBE0-D3(BJ)": {"bonds_to_the_centre": [{"ligand": "Me", "count": 3, "distances_Å": {"Hf–C": 2.196}, "bond_order": 0.88, "relaxed_force_constant_N_per_m": 200, "ligand's_intrinsic_charge_e": -0.4}, {"ligand": "F", "count": 1, "distances_Å": {"Hf–F": 1.894}, "bond_order": 0.88, "relaxed_force_constant_N_per_m": 402, "ligand's_intrinsic_charge_e": -0.48}], "angles_degrees": {"C–Hf–C": [108], "C–Hf–F": [111]}, "centre's_charge_e": {"intrinsic": 1.67, "Bader": 2.42}, "dipole_moment_D": 1.23, "highest_filled_level_eV": -7.67, "orbital_gap_eV": 7.15, "zero_point_energy_kJ_per_mol": 271.8, "entropy_at_298_K_J_per_mol_K": 421, "strongest_harmonic_infrared_bands_[cm⁻¹,km/mol]": [[510, 35], [534, 151], [656, 135], [1181, 90], [3084, 28]], "atoms_Å": "Hf 0.000 0.000 0.000; C 0.725 -0.868 -1.883; H 0.492 -0.216 -2.734; H 0.237 -1.832 -2.073; H 1.806 -1.042 -1.895; C -0.536 -1.648 1.349; H 0.079 -2.535 1.153; H -0.420 -1.401 2.410; H -1.582 -1.942 1.195; C -1.827 1.136 -0.441; H -2.490 1.181 0.432; H -2.391 0.651 -1.248; H -1.633 2.167 -0.755; F 1.315 1.116 0.781"}}, {"species": "CH4", "name": "methane", "formula": "CH4", "smiles": "C", "spin": "singlet"}], "run_times": ["search over shapes, conformers and spins, with the learned potential OrbMol-v2, 4 runs (2 to 17 atoms): 10 to 60 s each on 4 vCPUs (AMD EPYC).", "PBE0-D3(BJ) relaxations and vibrations, in the DFT code, 2 runs (14 to 17 atoms): 263 to 329 s each on 8 vCPUs (AMD EPYC).", "single points in four functionals, with PBE0's charges and bond orders, in the DFT code, 2 runs (14 to 17 atoms): 90 to 122 s each on 8 vCPUs (AMD EPYC).", "PBE0-D3(BJ) relaxations and vibrations, in the DFT code, 2 runs (2 to 5 atoms): 4 to 7 s each on 4 vCPUs (AMD EPYC).", "single points in four functionals, with PBE0's charges and bond orders, in the DFT code, 2 runs (2 to 5 atoms): 9 to 14 s each on 4 vCPUs (AMD EPYC).", "PBE0 single points without and with spin–orbit coupling, in the DFT code, 4 runs (2 to 17 atoms): 3 to 12 s each on 4 vCPUs (AMD EPYC).", "CCSD(T) in a triple-zeta basis, and MP2 in a quadruple-zeta one, in the DFT code, 2 runs (14 to 17 atoms): 63 to 122 s each on 16 vCPUs (AMD EPYC).", "CCSD(T) in a triple-zeta basis, and MP2 in a quadruple-zeta one, in the DFT code, 2 runs (2 to 5 atoms): 3 to 5 s each on 4 vCPUs (AMD EPYC).", "search for the saddle point, with the learned potential OrbMol-v2 (19 atoms): 1,062 s on 4 vCPUs (AMD EPYC)."]}